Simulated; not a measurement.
{"formula": "C6H16Cl2N2O3", "space_group": "P2_1", "property": "dielectric response", "method": {"name": "r²SCAN perturbation theory for the field, and r²SCAN+rVV10 finite displacements for the vibrations, at 0 K", "program": "dft", "known_error": "In our tests against measurements, in r²SCAN, electronic permittivities of main-group and closed-shell compounds were typically 4% too high (65 crystals), and static ones under 20 were 4% off (85, mostly measured at room temperature), but no tested crystal was molecular or hydrogen-bonded."}, "notes": ["Harmonic stretches of bonds to H lie several per cent above the real ones.", "Any group that turns in the real crystal, and would add to the static permittivity, is held here in one orientation.", "The indices and the reflectance, at normal incidence, hold well below the gap and above the vibrations, and the polarisability is by Clausius and Mossotti's relation. A single permittivity is a mean over directions, and the single index and the reflectance follow from the mean electronic permittivity. The principal indices are listed lowest first, and the birefringence is their spread.", "Tensors have x along a and y in the plane of a and b, and a Born tensor is that of the atom at its site's listed position, with a row for each direction of the field. An element's sites are numbered in the structure's order.", "The listed frequencies are harmonic, at Γ and transverse, with each degenerate set given once. Stability away from Γ wasn't calculated.", "The static permittivity is for a cell that keeps its shape, so it leaves out any part from a piezoelectric strain.", "The remaining notes are on the crystal's structure and ground state.", "In a crystal of molecules, the gap in r²SCAN+rVV10 was typically 35 to 45% narrower than by G₀W₀ in our tests."], "structure": {"cell": {"a": 7.553, "b": 9.053, "c": 7.795, "beta": 112.93}, "sites": [["C", "2a", 0.0434, 0, 0.4243], ["C", "2a", 0.0734, 0.1379, 0.3237], ["C", "2a", 0.1534, 0.0363, 0.6315], ["C", "2a", 0.3296, 0.1164, 0.6291], ["C", "2a", 0.3989, 0.7983, 0.2063], ["C", "2a", 0.4429, 0.2009, 0.8069], ["H", "2a", 0.0184, 0.5821, 0.2423], ["H", "2a", 0.0516, 0.7102, 0.7193], ["H", "2a", 0.1059, 0.1132, 0.2027], ["H", "2a", 0.1042, 0.9015, 0.3876], ["H", "2a", 0.1915, 0.9364, 0.7163], ["H", "2a", 0.1699, 0.8885, 0.0088], ["H", "2a", 0.2152, 0.5568, 0.5949], ["H", "2a", 0.1972, 0.3152, 0.5089], ["H", "2a", 0.2969, 0.7321, 0.242], ["H", "2a", 0.3419, 0.2437, 0.4084], ["H", "2a", 0.343, 0.2674, 0.8452], ["H", "2a", 0.3532, 0.5372, 0.0531], ["H", "2a", 0.4226, 0.039, 0.5953], ["H", "2a", 0.4221, 0.6467, 0.9128], ["H", "2a", 0.4341, 0.0134, 0.9676], ["H", "2a", 0.4624, 0.8812, 0.3159], ["O", "2a", 0.0476, 0.1375, 0.6916], ["O", "2a", 0.1526, 0.4683, 0.6194], ["O", "2a", 0.3052, 0.8679, 0.0304], ["N", "2a", 0.2415, 0.218, 0.4652], ["N", "2a", 0.4689, 0.5918, 0.0399], ["Cl", "2a", 0.1204, 0.4382, 0.0947], ["Cl", "2a", 0.4195, 0.7252, 0.6548]], "relaxed_in": "r²SCAN+rVV10", "starting_structure": "a measured one from the Crystallography Open Database"}, "values": {"static_permittivity": 4.73, "electronic_permittivity": 2.63, "ionic_permittivity": 2.1, "refractive_index": 1.62, "principal_refractive_indices": [1.597, 1.613, 1.652], "birefringence": 0.056, "reflectance_below_the_gap": 0.056, "electronic_polarisability_Å3_per_formula_unit": 20.6, "static_permittivity_tensor": [[4.86, 0, 0.2], [0, 4.76, 0], [0.2, 0, 4.56]], "electronic_permittivity_tensor": [[2.73, 0, 0.01], [0, 2.55, 0], [0.01, 0, 2.6]], "born_charges_e": [{"site": "C1", "mean": 0.58, "tensor": [[1.07, 0.22, 0.27], [0.33, 0.34, 0.06], [0.16, 0.04, 0.33]]}, {"site": "C2", "mean": 0.22, "tensor": [[0.25, 0.06, 0.22], [0.08, 0.14, 0.18], [0.14, 0.15, 0.28]]}, {"site": "C3", "mean": 0.45, "tensor": [[0.72, -0.37, -0.37], [-0.23, 0.35, 0.02], [-0.22, 0.25, 0.28]]}, {"site": "C4", "mean": 0.29, "tensor": [[0.1, -0.11, -0.01], [-0.01, 0.3, -0.13], [0.08, -0.23, 0.47]]}, {"site": "C5", "mean": 0.6, "tensor": [[0.36, -0.17, 0.2], [-0.14, 0.51, -0.38], [0.28, -0.38, 0.92]]}, {"site": "C6", "mean": 0.35, "tensor": [[0.11, -0.03, 0.16], [-0.06, 0.38, -0.19], [-0.02, -0.34, 0.56]]}, {"site": "H1", "mean": 0.62, "tensor": [[0.78, -0.42, -0.41], [-0.29, 0.47, 0.27], [-0.39, 0.32, 0.61]]}, {"site": "H2", "mean": 0.06, "tensor": [[0.05, -0.03, -0.06], [-0.04, 0.05, 0.03], [-0.08, -0.01, 0.08]]}, {"site": "H3", "mean": 0.08, "tensor": [[0.02, 0.01, 0.02], [0, 0.12, 0.03], [0.1, 0.05, 0.09]]}, {"site": "H4", "mean": 0.04, "tensor": [[-0.01, 0.06, 0.07], [0.02, 0.05, -0.05], [0.02, -0.02, 0.09]]}, {"site": "H5", "mean": 0.05, "tensor": [[0.08, 0.02, 0.01], [-0.06, 0.01, 0.08], [0.03, 0.03, 0.05]]}, {"site": "H6", "mean": 0.66, "tensor": [[1.24, -0.22, 0.36], [-0.36, 0.32, -0.06], [0.48, -0.04, 0.4]]}, {"site": "H7", "mean": 0.61, "tensor": [[0.76, 0.6, 0.1], [0.49, 0.7, 0.09], [0.17, 0.17, 0.37]]}, {"site": "H8", "mean": 0.58, "tensor": [[0.36, -0.42, -0.18], [-0.43, 1.07, 0.32], [-0.11, 0.17, 0.31]]}, {"site": "H9", "mean": 0.01, "tensor": [[-0.03, -0.05, -0.03], [-0.03, 0.01, 0.09], [0.04, 0.11, 0.05]]}, {"site": "H10", "mean": 0.6, "tensor": [[1.33, 0, -0.36], [0.04, 0.16, -0.08], [-0.37, -0.05, 0.31]]}, {"site": "H11", "mean": 0.08, "tensor": [[0.11, -0.01, 0.03], [0.03, 0.07, 0], [0.04, 0.01, 0.06]]}, {"site": "H12", "mean": 0.58, "tensor": [[1.12, 0.44, -0.09], [0.43, 0.43, -0.07], [-0.06, -0.07, 0.18]]}, {"site": "H13", "mean": 0.06, "tensor": [[0.03, 0.04, 0.01], [0.08, 0.13, -0.05], [0, -0.02, 0.01]]}, {"site": "H14", "mean": 0.57, "tensor": [[0.28, 0.09, -0.32], [0.05, 0.34, -0.29], [-0.27, -0.42, 1.1]]}, {"site": "H15", "mean": 0.55, "tensor": [[0.6, 0.41, -0.08], [0.46, 0.68, -0.08], [-0.19, -0.15, 0.38]]}, {"site": "H16", "mean": -0.03, "tensor": [[0.08, 0.02, -0.07], [0.02, 0, -0.04], [-0.07, -0.17, -0.17]]}, {"site": "O1", "mean": -1.08, "tensor": [[-1.46, 0.06, 0.38], [0.01, -0.81, 0.06], [0.45, -0.05, -0.97]]}, {"site": "O2", "mean": -1.17, "tensor": [[-1.58, -0.06, -0.13], [0.24, -1.17, -0.14], [-0.31, -0.15, -0.76]]}, {"site": "O3", "mean": -1.25, "tensor": [[-1.37, 0.14, -0.37], [0.23, -1.05, 0.48], [-0.43, 0.46, -1.34]]}, {"site": "N1", "mean": -0.8, "tensor": [[-0.99, -0.04, 0.19], [0.03, -0.82, -0.07], [0.12, -0.05, -0.59]]}, {"site": "N2", "mean": -0.85, "tensor": [[-0.87, -0.07, 0.2], [-0.01, -0.72, 0.05], [0.19, 0.04, -0.96]]}, {"site": "Cl1", "mean": -1.23, "tensor": [[-1.64, -0.13, 0.04], [-0.22, -1.0, -0.05], [-0.01, -0.05, -1.04]]}, {"site": "Cl2", "mean": -1.22, "tensor": [[-1.49, -0.25, 0.18], [-0.14, -1.07, 0.05], [0.25, 0.08, -1.12]]}], "infrared_active_frequencies_cm-1": [60, 64, 67, 77, 80, 89, 99, 103, 104, 110, 110, 114, 121, 129, 131, 139, 149, 156, 161, 167, 173, 176, 182, 203, 209, 211, 229, 233, 244, 255, 262, 279, 282, 293, 298, 316, 320, 351, 362, 405, 411, 420, 424, 443, 444, 483, 484, 560, 566, 569, 577, 598, 609, 661, 663, 696, 701, 724, 729, 750, 759, 869, 870, 874, 876, 898, 900, 920, 925, 965, 971, 987, 998, 1007, 1007, 1022, 1023, 1033, 1044, 1056, 1058, 1072, 1073, 1078, 1083, 1120, 1124, 1128, 1130, 1169, 1182, 1192, 1202, 1225, 1227, 1241, 1253, 1271, 1274, 1276, 1281, 1308, 1308, 1317, 1317, 1320, 1329, 1335, 1343, 1354, 1355, 1357, 1358, 1389, 1393, 1397, 1398, 1421, 1425, 1436, 1438, 1439, 1444, 1453, 1455, 1474, 1479, 1480, 1480, 1489, 1490, 1560, 1564, 1633, 1634, 1639, 1640, 1650, 1652, 2983, 2990, 2991, 3003, 3018, 3022, 3022, 3023, 3045, 3046, 3053, 3053, 3072, 3073, 3080, 3080, 3089, 3089, 3091, 3092, 3101, 3106, 3113, 3122, 3153, 3153, 3291, 3298, 3328, 3331, 3367, 3371], "permittivity_that_each_adds": [0.11, 0.08, 0.02, 0.0, 0.02, 0.07, 0.07, 0.21, 0.09, 0.0, 0.05, 0.01, 0.06, 0.08, 0.0, 0.11, 0.01, 0.02, 0.03, 0.06, 0.03, 0.06, 0.01, 0.12, 0.01, 0.15, 0.0, 0.11, 0.02, 0.02, 0.01, 0.0, 0.01, 0.01, 0.03, 0.03, 0.05, 0.0, 0.0, 0.0, 0.0, 0.0, 0.01, 0.0, 0.0, 0.0, 0.01, 0.02, 0.01, 0.0, 0.02, 0.0, 0.0, 0.02, 0.0, 0.0, 0.0, 0.01, 0.0, 0.0, 0.0, 0.0, 0.0, 0.0, 0.0, 0.0, 0.0, 0.0, 0.0, 0.0, 0.0, 0.0, 0.0, 0.0, 0.0, 0.0, 0.0, 0.0, 0.0, 0.0, 0.01, 0.0, 0.0, 0.0, 0.0, 0.01, 0.0, 0.0, 0.0, 0.0, 0.0, 0.0, 0.0, 0.0, 0.0, 0.0, 0.0, 0.0, 0.0, 0.0, 0.0, 0.0, 0.0, 0.0, 0.0, 0.0, 0.0, 0.0, 0.0, 0.0, 0.0, 0.0, 0.0, 0.0, 0.0, 0.0, 0.0, 0.0, 0.0, 0.0, 0.0, 0.0, 0.0, 0.0, 0.0, 0.0, 0.0, 0.0, 0.0, 0.0, 0.0, 0.0, 0.0, 0.0, 0.0, 0.0, 0.0, 0.0, 0.0, 0.01, 0.0, 0.0, 0.0, 0.0, 0.02, 0.0, 0.01, 0.0, 0.0, 0.0, 0.0, 0.0, 0.0, 0.0, 0.0, 0.0, 0.0, 0.0, 0.0, 0.0, 0.01, 0.0, 0.01, 0.0, 0.0, 0.0, 0.01, 0.0, 0.01, 0.0, 0.01], "other_optical_frequencies_cm-1": [], "highest_polar_longitudinal_frequency_cm-1": 3397}, "ground_state": {"method": "r²SCAN+rVV10", "program": "dft", "energy_above_hull_meV_per_atom": 155, "magnetic_order": "none"}, "notes_on_the_results": {"notes": ["Of the 2.10 that the ions add to the mean permittivity, 0.21 comes from the vibration at 103 cm⁻¹ (kinetic energy 35% Cl, 32% C, 15% H and 11% N). The lowest vibration that adds 0.1 or more is at 60 cm⁻¹ (39% Cl, 24% O and 23% C), and adds 0.11. The polar vibrations' mean frequency, weighted by what each adds and taken over inverse squares, is 122 cm⁻¹.", "The lowest optical vibration's kinetic energy is 39% Cl, 24% O and 23% C, and the highest one's 94% H.", "The remaining notes are on the crystal's structure and ground state.", "Another structure of this formula, a measured one (COD 2022065) in space group P2_1 too, made of separate Cl and C₆H₁₆O₃N₂ groups whose atoms are bonded differently, lies 34 meV per atom below the crystal."]}, "run_times": {"this_property": ["r²SCAN+rVV10 finite-difference Γ-point phonons with their ground state (58 atoms, 20 k-points): 73 min on 16 vCPUs (AMD EPYC).", "r²SCAN DFPT permittivity and Born charges with their ground state (58 atoms, 20 k-points): 3.0 min on 16 vCPUs (Intel Xeon).", "Together these used 20 vCPU-hours."]}}